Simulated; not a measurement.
{"formula": "Tl3Mn2PaSe6", "space_group": "C2/m", "property": "altermagnetism and spin splitting", "method": {"name": "r²SCAN+rVV10", "program": "dft", "known_error": "Its classing of a given order agreed with a second analysis for all 137 antiferromagnets in our tests, so it is as sure as the calculated order and structure."}, "notes": ["The values leave out spin–orbit coupling.", "The remaining notes are on the crystal's structure and ground state.", "Few compounds of Pa have been made, so a missing competing phase is likelier than usual.", "Without a U, the gap in r²SCAN+rVV10 of a compound with moments on an open d shell can be several times too narrow.", "With spin–orbit coupling a gap in r²SCAN+rVV10 is usually too narrow, so it needn't be nearer the real one than the gap without.", "r²SCAN+rVV10 can choose the wrong magnetic order, or give one to a crystal that really has none."], "caution": "The crystal's structure or ground state is in some doubt; see the notes after the results.", "values": {"is_altermagnet": false, "largest_spin_moment_within_a_sphere_μB": 4.38}, "structure": {"cell": {"a": 6.828, "b": 11.83, "c": 8.087, "beta": 106.36}, "sites": [["Tl", "2a", 0, 0, 0], ["Tl", "4g", 0, 0.335, 0], ["Mn", "4h", 0, 0.1668, 0.5], ["Pa", "2d", 0, 0.5, 0.5], ["Se", "4i", 0.2272, 0, 0.6977], ["Se", "8j", 0.2352, 0.3309, 0.6981]], "relaxed_in": "r²SCAN+rVV10", "starting_structure": "a calculated one from the Alexandria database"}, "ground_state": {"method": "r²SCAN+rVV10", "program": "dft", "energy_above_hull_meV_per_atom": 0, "magnetic_order": "antiferromagnetic"}, "notes_on_the_results": {"notes": ["In the calculated order, spins are opposed in all of the Mn–Mn pairs at 3.94 Å. The real crystal's pattern can be another.", "It isn't an altermagnet, since a translation takes one spin's atoms to the other's, which makes the two spins' bands the same at every k-point. None of the orders that were searched is one.", "The remaining notes are on the crystal's structure and ground state.", "The ground state's band edges weren't searched for again with spin–orbit coupling, so its gap with that may be too wide."]}}